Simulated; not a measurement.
{"formula": "MgZn4Te5", "space_group": "P3m1", "property": "lattice thermal conductivity", "of": {"temperature_K": 300}, "method": {"name": "the phonons' Boltzmann equation with three-phonon, four-phonon and isotope scattering, and wave-like tunnelling between branches, on forces from r²SCAN+rVV10", "program": "The DFT code, phono3py 4.13 and FourPhonon 1.3, with our own scripts for the force constants", "known_error": "In our test of r²SCAN near 300 K on 44 crystals that are bonded in three dimensions, it lay typically 13% above single crystals' measured values and 50% above polycrystals', and one in ten was off by a factor of 2."}, "notes": ["Mg and Zn are ordered here on sites with like surroundings, over which a real sample may mix them at random. The conductivity is the ordered model's. Scattering by disorder is left out, so the disordered alloy's may be several times lower, above all where it mixes unlike masses.", "The conductivity is a mean over directions, for the perfect lattice as it is at 0 K, whether or not that survives to this temperature.", "The force constants were fitted to the forces in 70 randomly displaced supercells, with Born charges found by perturbation theory with r²SCAN.", "The strongest bonds set the cubic forces' share, which says little of a loosely held atom.", "The carriers' medians are weighted by the heat that each mode carries, and that of the free path needn't be the product of the other two. These medians follow whichever modes still carry the heat, so more scattering can raise them.", "Branches are counted from the lowest at each wavevector.", "The phonons' mesh has 363 wavevectors, and a listed mode's share of the heat is that of all its equivalent wavevectors together. The modes nearest Γ also stand for the longer waves that the mesh misses, so their shares, and those of the lowest frequencies, depend on the mesh. The four-phonon rates are sampled at random, so the lifetime and share of a mode that is scattered mostly that way can be far off.", "Tunnelling between branches is in the conductivity, and is left out of the shares of the heat and of the medians.", "The grains' walls are taken to scatter every phonon. The values by axis within one grain have the bulk crystal's tunnelling.", "This cell is nearly made up of copies of a smaller one, whose branches it folds together, so tunnelling's share isn't settled. In our test, on structures that a learned potential relaxed and with its forces, practically pure MgO, Si and AlN in cells of 16 to 64 atoms got 11 to 25% less conductivity than in their own cells, and up to 22% of it counted as tunnelling, against under 1%.", "An element's sites are numbered in the order in which the structure lists them.", "Wavevectors q are in the reciprocal axes of the conventional cell.", "The values leave out spin–orbit coupling.", "The remaining notes are on the crystal's structure and ground state.", "The gap in r²SCAN+rVV10 is typically 20 to 30% too narrow, by our tests.", "With spin–orbit coupling a gap in r²SCAN+rVV10 is usually too narrow, so it needn't be nearer the real one than the gap without."], "caution": "Some of these results are doubtful; see the notes after them.", "values": {"conductivity_W_per_m_K": 11, "conductivity_by_axis_W_per_m_K": {"a": 12, "b": 12, "c": 7.6}, "isotopically_pure_conductivity_W_per_m_K": 11, "conductivity_in_100_nm_grains_W_per_m_K": 4.4, "conductivity_by_axis_within_one_100_nm_grain_W_per_m_K": {"a": 5.2, "b": 5.2, "c": 2.8}, "frequency_below_which_heat_is_carried_in_100_nm_grains_cm-1": {"50%": 52, "90%": 91}, "percent_of_heat_by_the_lowest_three_branches_in_100_nm_grains": 17, "lattice_thermal_diffusivity_mm2_per_s": 7.9, "isochoric_heat_capacity_MJ_per_m3_K": 1.36, "heat_carriers": {"median_free_path_nm": 270, "median_speed_km_per_s": 1.9, "median_lifetime_ps": 160, "percent_of_heat_capacity_that_carries_half_the_heat": 0.92}, "frequency_below_which_heat_is_carried_cm-1": {"50%": 33, "90%": 74}, "percent_of_heat_by_frequency_cm-1": {"0 to 20": 16, "20 to 30": 17, "30 to 40": 32, "40 to 50": 8, "50 to 60": 9, "60 to 70": 7, "70 to 80": 3, "80 to 90": 3, "over 90": 5}, "percent_of_heat_by_branch": {"1": 12, "2": 10, "3": 6, "4": 8, "5": 5, "6": 3, "7 to 60": 56}, "modes_that_carry_the_most_heat": [{"branch": 8, "at": "q = (1/11, 0, 0)", "equivalent_wavevectors": 6, "frequency_cm-1": 31, "speed_km_per_s": 3.6, "lifetime_ps": 200, "percent_of_heat": 7.0}, {"branch": 8, "at": "q = (1/11, 0, 1/3)", "equivalent_wavevectors": 6, "frequency_cm-1": 33, "speed_km_per_s": 3.2, "lifetime_ps": 200, "percent_of_heat": 4.6}, {"branch": 8, "at": "q = (0, 1/11, 1/3)", "equivalent_wavevectors": 6, "frequency_cm-1": 33, "speed_km_per_s": 3.2, "lifetime_ps": 180, "percent_of_heat": 4.1}, {"branch": 1, "at": "q = (1/11, 0, 0)", "equivalent_wavevectors": 6, "frequency_cm-1": 15, "speed_km_per_s": 1.8, "lifetime_ps": 290, "percent_of_heat": 2.5}, {"branch": 1, "at": "q = (0, 1/11, 1/3)", "equivalent_wavevectors": 6, "frequency_cm-1": 17, "speed_km_per_s": 2.0, "lifetime_ps": 280, "percent_of_heat": 2.4}, {"branch": 10, "at": "q = (0, 0, 1/3)", "equivalent_wavevectors": 2, "frequency_cm-1": 27, "speed_km_per_s": 4.2, "lifetime_ps": 340, "percent_of_heat": 2.4}, {"branch": 1, "at": "q = (1/11, 0, 1/3)", "equivalent_wavevectors": 6, "frequency_cm-1": 16, "speed_km_per_s": 2.0, "lifetime_ps": 260, "percent_of_heat": 2.3}, {"branch": 4, "at": "q = (1/11, 1/11, 1/3)", "equivalent_wavevectors": 12, "frequency_cm-1": 30, "speed_km_per_s": 1.9, "lifetime_ps": 180, "percent_of_heat": 1.6}], "heat_capacity_weighted_anharmonic_linewidth_percent_of_frequency": 1.0, "cubic_forces_at_classical_thermal_displacements_percent_of_harmonic": 22, "four_phonon_percent_of_heat_carrying_phonons_scattering": 22, "tunnelling_percent_of_conductivity": null}, "structure": {"cell": {"a": 4.33, "c": 35.871}, "sites": [["Mg", "1a", 0, 0, 0], ["Mg", "1a", 0, 0, 0.206], ["Zn", "1a", 0, 0, 0.4065], ["Zn", "1a", 0, 0, 0.6025], ["Zn", "1a", 0, 0, 0.7985], ["Zn", "1b", "1/3", "2/3", 0.1025], ["Zn", "1b", "1/3", "2/3", 0.3086], ["Zn", "1b", "1/3", "2/3", 0.5045], ["Zn", "1b", "1/3", "2/3", 0.7005], ["Zn", "1b", "1/3", "2/3", 0.8964], ["Te", "1a", 0, 0, 0.0778], ["Te", "1a", 0, 0, 0.2838], ["Te", "1a", 0, 0, 0.4801], ["Te", "1a", 0, 0, 0.6761], ["Te", "1a", 0, 0, 0.8721], ["Te", "1b", "1/3", "2/3", 0.1759], ["Te", "1b", "1/3", "2/3", 0.3821], ["Te", "1b", "1/3", "2/3", 0.5781], ["Te", "1b", "1/3", "2/3", 0.7741], ["Te", "1b", "1/3", "2/3", 0.9699]], "relaxed_in": "r²SCAN+rVV10", "starting_structure": "a calculated one from the Alexandria database"}, "ground_state": {"method": "r²SCAN+rVV10", "program": "dft", "energy_above_hull_meV_per_atom": 17, "magnetic_order": "none"}, "notes_on_the_results": {"notes": ["The conductivity would be 33% higher without four-phonon scattering, and 1% lower in the relaxation-time approximation.", "Our own correction for the longest sound waves, which phono3py's mesh samples poorly, gives 12% of the conductivity.", "Tunnelling isn't calculated again for the mean values without four-phonon scattering, with one isotope of each element and in grains, but is held at 0.15 W/(m K).", "By the fitted force constants, the lowest optical mode at Γ is 16 cm⁻¹, moving the atoms mostly perpendicular to c, with 68% of its kinetic energy on Te (14% on Te5 and 13% on Te7) and 30% on Zn; and the lowest mode of the waves that double the cell, at A, is 7 cm⁻¹, moving the atoms mostly perpendicular to c, with 67% of its kinetic energy on Te (12% on Te8 and 11% on Te4) and 33% on Zn. Under 40 cm⁻¹ the fit can be off by tens of cm⁻¹, and can hide a weak instability.", "In its harmonic spectrum, by frozen waves, a mode at Γ or on the zone's boundary is too soft, beside the calculation's noise, to be sure of its frequency or that it's real.", "The remaining notes are on the crystal's structure and ground state.", "The ground state's band edges weren't searched for again with spin–orbit coupling, so its gap with that may be too wide."]}, "run_times": {"this_property": ["Drawing of randomly displaced supercells: 2 s on 4 vCPUs (Intel Xeon).", "r²SCAN+rVV10 single point, 74 runs: from 22 s (60 atoms, 8 k-points) to 2.2 min (100 atoms, 12 k-points) on 16 vCPUs, summing to 62 min.", "r²SCAN DFPT permittivity and Born charges with their ground state (20 atoms, 49 k-points, 242-point k-mesh for the density and further k-points of its own for the field's response): 4.6 min on 16 vCPUs (AMD EPYC).", "phono3py and FourPhonon, phonon Boltzmann transport with three-phonon scattering and randomly sampled four-phonon processes, after a fit of force constants to given forces (20 atoms, 363 three-phonon q-points): 7.5 min on 16 vCPUs (AMD EPYC).", "Together these used 20 vCPU-hours."]}}